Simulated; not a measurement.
{"formula": "Ru2MnSn", "space_group": "P4/mmm", "property": "magnetocrystalline anisotropy and orbital moments", "method": {"name": "r²SCAN with spin–orbit coupling, in the projected form, by second variation, summed by tetrahedra", "program": "dft", "known_error": "On 20 ferromagnetic metals in our tests, given their measured structures and orders, it had the measured easy direction for 16 and the anisotropy constant within a factor of two for 10, but another order can reverse its sign. r²SCAN has no unique form for spins that can tilt. On 60 random magnets with small cells, in the DFT code but with smearing, older PAW data and coarser k-meshes, the spin–orbit part in its multicollinear form, which we trust less, differed from the projected form's by a median of 21%, and had the other sign for 6. In the projected form, second variation came within 10% of self-consistent runs for 56 of the 58 of those that had both."}, "notes": ["The anisotropy is for 0 K, and includes the dipolar energy. We haven't tested the orbital moments against measurements.", "The remaining notes are on the crystal's structure and ground state.", "r²SCAN can give a metal moments that are too large, or that the real one lacks, and can choose the wrong order."], "caution": "The crystal's structure or ground state is in some doubt; see the notes after the results.", "structure": {"cell": {"a": 4.364, "c": 3.148}, "sites": [["Ru", "2e", 0, 0.5, 0.5], ["Mn", "1a", 0, 0, 0], ["Sn", "1c", 0.5, 0.5, 0]], "relaxed_in": "r²SCAN", "starting_structure": "a calculated one from the Open Quantum Materials Database"}, "values": {"anisotropy_constant_MJ_per_m3": 0.019, "anisotropy_energy_meV_per_magnetic_atom": 0.0073, "easy_axis": "b", "hard_axis": "a", "direction_is_clear_of_the_k_point_error": false, "orbital_moments_μB": {"spins along b": {"Ru": 0.028, "Mn": 0.025, "Sn": 0.001}, "spins along c": {"Ru": 0.034, "Mn": 0.029, "Sn": 0.002}}}, "ground_state": {"method": "r²SCAN", "program": "dft", "energy_above_hull_meV_per_atom": 52, "magnetic_order": "antiferromagnetic", "kind_of_order_is_decided_in_this_method": false}, "notes_on_the_results": {"notes": ["In the calculated order, spins are parallel out to 3.15 Å, and opposed in 1/4 of the Mn–Mn pairs at 4.36 Å and in 1/4 at 5.38 Å. The real crystal's pattern can be another.", "Spin–orbit coupling is added to the collinear state by second variation. In r²SCAN the spin moments within atomic spheres are Ru ±0.19, ±0.10 and 0.00; Mn ±3.68 μB.", "The easiest direction comes out as b. Spins along c cost 0.0073 meV per magnetic atom more, and along a, the hardest, 0.0730. The barrier between the first two is K = 0.019 MJ/m³, to within about 0.043 from the k-points and how they are summed. K is too near its error, so which direction is easier isn't settled. The order has less symmetry than the crystal, and this is for the domain whose spins are reversed by the shortest step along b and kept by that along a.", "In meV per magnetic atom, the energy along c less that along b is made of +0.099 from spin–orbit coupling in second variation with smearing, +0.021 from removing the smearing and −0.113 from the dipolar fields between the atoms (without a sample's shape). Half the change in each element's spin–orbit energy is Ru +0.145, Mn −0.011, Sn −0.037. That splits what two elements cause together equally between them, and would add up to the first part if second order were exact.", "Orbital moments are means over a site's atoms, projected on orthogonalised (Löwdin) atomic orbitals, in second variation, and positive where parallel to the atom's spin.", "The dipolar part is summed over the spin density of the run without spin–orbit coupling. It leaves out each atom's field on itself, taking an atom to be all the points that lie nearest to it. With touching spheres as the atoms, it would be −0.111 meV per magnetic atom, in place of −0.113.", "In its projected form, r²SCAN sees the spin density only along the direction that is being tested, so a tilt of the spins away from that direction has no exchange field.", "The finest k-mesh has 1,600 points. The directions' energies are summed on it by tetrahedra, which have no smearing but converge more slowly with the k-mesh. The density, the spin and orbital moments and the elements' shares have a Gaussian smearing of 0.1 eV. The PAW data and the cutoff, of 528 eV, are the defaults of the DFT code.", "The remaining notes are on the crystal's structure and ground state.", "The crystal lies 52 meV per atom above another structure of this formula, one from the Materials Project in space group Fm-3m.", "The magnetic order is undecided, since the lowest states are too close to rank with confidence."]}, "run_times": {"this_property": ["r²SCAN single point (16 atoms, 200 k-points, spin-polarised): 34 s on 8 vCPUs (Intel Xeon).", "NumPy and SciPy, dipolar sum over the spin density: 5 s on 8 vCPUs (Intel Xeon).", "r²SCAN single point with force-theorem magnetic anisotropy, continued from the converged state (16 atoms, 200 k-points, 1,600-point k-mesh for the non-self-consistent bands, spin-polarised): 4.5 min on 8 vCPUs (Intel Xeon).", "Together these used 41 vCPU-minutes."]}}